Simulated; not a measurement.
{"formula": "Mg3Pd12Sb", "space_group": "P4/mmm", "property": "Mössbauer parameters", "of": {"nucleus": "121Sb"}, "method": {"name": "r²SCAN", "program": "dft", "known_error": "In our tests its isomer shifts missed 16 measured ones by 0.5 mm/s on average, and its quadrupole couplings missed 83 measured ones of various elements, three of them Sb's, by 10% in the median."}, "notes": ["The parameters are for atoms at rest. Velocities are for the γ ray of 37.13 keV. The coupling is eQVzz, for the ground level's tabulated quadrupole moment Q of −543 mb (Stone, IAEA, INDC(NDS)-0833, 2021).", "The isomer shift is against InSb, from the density at the nucleus by a straight line that is fitted to the measured shifts of 16 sites. In our tests that line put InSb itself at +0.47 mm/s, and not at zero. How well it ranks similar crystals hasn't been tested.", "Spin–orbit coupling is left out, which can move the gradients at and beside Sb. In our tests it moved some heavy elements' by next to nothing, and Bi's in Bi₂Se₃ by over half."], "values": {"sites": {"Sb": {"isomer_shift_mm_per_s": 0.2, "quadrupole_coupling_mm_per_s": -0.46, "Vzz_1e21_V_per_m2": 1.06, "asymmetry": 0, "Vzz_axis": "along c"}}}, "structure": {"cell": {"a": 3.97, "c": 15.679}, "sites": [["Mg", "1a", 0, 0, 0], ["Mg", "2g", 0, 0, 0.2463], ["Pd", "1c", 0.5, 0.5, 0], ["Pd", "1d", 0.5, 0.5, 0.5], ["Pd", "2h", 0.5, 0.5, 0.2472], ["Pd", "4i", 0, 0.5, 0.1231], ["Pd", "4i", 0, 0.5, 0.3721], ["Sb", "1b", 0, 0, 0.5]], "relaxed_in": "r²SCAN", "starting_structure": "a calculated one from the Alexandria database"}, "ground_state": {"method": "r²SCAN", "program": "dft", "energy_above_hull_meV_per_atom": 12, "magnetic_order": "none"}, "notes_on_the_results": {"notes": ["By Löwdin's projections, Sb's valence shell holds 1.65 s and 3.10 p electrons, of which the p orbital along the axis of Vzz holds 1.04 electrons, and the two across it 1.03 each on average. These counts move charge from anions to cations, so they compare only between sites with like neighbours, and to about 0.03 electron. In our tests an imbalance of under 0.2 electron followed the gradient poorly. In a few test crystals an s electron was worth about −19 mm/s of shift, and a p electron +1."]}, "run_times": {"this_property": ["r²SCAN single point with electric field gradients (16 atoms, 768 k-points): 21 s on 16 vCPUs (Intel Xeon).", "r²SCAN single point with electric field gradients (16 atoms, 392 k-points): 36 s on 4 vCPUs (AMD EPYC).", "r²SCAN single point (16 atoms, 864 k-points): 77 s on 16 vCPUs (Intel Xeon).", "Together these used 29 vCPU-minutes."]}}